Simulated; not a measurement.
{"formula": "KGe2Te4", "space_group": "Cm", "property": "relaxed structure and formation energy", "method": {"name": "r²SCAN+rVV10", "program": "dft"}, "notes": ["A learned potential took the relaxation's first steps, and DFT finished it. No distortion of lower symmetry was looked for, except any that an order of spins or orbitals brings, so the crystal may be unstable against one.", "The values with spin–orbit coupling rest on a further run, with no atom moved. All the others leave it out.", "The hull is built from a list of measured and predicted phases of these elements, in the same method. Most of those were relaxed by a learned potential and then loosely by DFT, which in a few left the potential's cell as it was.", "A label such as Ge1 counts that element's sites, in the structure's order.", "The formation energy is relative to bcc K, diamond Ge and trigonal Te.", "Our list of phases has no other structure of this formula, so none was compared.", "Without spin–orbit coupling, a narrow gap in r²SCAN+rVV10 of a compound of Sb, Te, Hg or Tl can be too wide as well as too narrow.", "With spin–orbit coupling a gap in r²SCAN+rVV10 is usually too narrow, so it needn't be nearer the real one than the gap without."], "values": {"formation_energy_eV_per_atom": -0.344, "energy_above_hull_meV_per_atom": 20, "cohesive_energy_eV_per_atom": 3.07, "band_gap_eV": 0.89, "gap_is_direct": false, "least_direct_gap_eV": 1.1, "density_g_per_cm3": 4.62, "volume_Å3_per_atom": 35.67, "magnetic_order": "none", "formation_energy_with_spin_orbit_eV_per_atom": -0.341, "band_gap_with_spin_orbit_eV": 0.75, "least_direct_gap_with_spin_orbit_eV": 1.01, "dimensions_of_bonding": 3, "is_polar": true, "nearest_neighbours_Å": {"Ge–Te": 2.54, "K–Te": 3.41}, "neighbours": {"K": "8 Te at 3.41 to 3.96 Å", "Ge1 and Ge3": "4 Te at 2.54 to 2.64 Å [GeTe₄ tetrahedron, angles 96 to 118°]", "Ge2": "4 Te (1 at 2.69, 1 at 2.71 and 2 at 3.16 Å, the nearest two 80° apart) [GeTe₄, with angles of 80, 93, 95 and 170°]", "Te1, Te2 and Te4": "2 Ge at 2.55 to 2.71 Å (91 to 104° apart) and 2 K at 3.60 to 3.96 Å", "Te3": "2 Ge at 2.54 and 3.16 Å and 3 K (1 at 3.41, 1 at 3.44 and 1 at 3.59 Å)", "Te5": "2 Ge at 2.61 and 2.62 Å (100° apart) and 1 K at 3.81 Å"}, "shortest_distances_of_other_pairs_Å": {"Ge–Ge": 3.77}, "lowest_mixture_of_other_formulas": [{"formula": "K2GeTe5", "space_group": "I4/mcm", "share_of_atoms": 0.571, "formation_energy_eV_per_atom": -0.584, "structure_is_by_analogy": true}, {"formula": "GeTe", "space_group": "R-3m", "share_of_atoms": 0.429, "formation_energy_eV_per_atom": -0.069, "structure_is_from": "Alexandria"}], "energy_above_that_mixture_meV_per_atom": 20}, "structure": {"cell": {"a": 6.775, "b": 19.657, "c": 7.533, "beta": 95.33}, "sites": [["K", "4b", 0, 0.1594, 0], ["Ge", "2a", 0.3916, 0, 0.575], ["Ge", "2a", 0.4657, 0, 0.0768], ["Ge", "4b", 0.4706, 0.1891, 0.3949], ["Te", "2a", 0.1559, 0, 0.8224], ["Te", "2a", 0.1653, 0, 0.2857], ["Te", "4b", 0.005, 0.34, 0.0701], ["Te", "4b", 0.1095, 0.1924, 0.4995], ["Te", "4b", 0.1506, 0.4015, 0.6066]], "relaxed_in": "r²SCAN+rVV10", "before_relaxation": {"source": "a guess, made by putting other elements into another crystal's structure, and relaxing or resizing it with learned potentials", "space_group": "Cm", "cell": {"a": 6.911, "b": 19.83, "c": 7.64, "beta": 94.48}, "sites": [["K", "4b", 0, 0.1614, 0], ["Ge", "2a", 0.3873, 0, 0.5824], ["Ge", "2a", 0.4481, 0, 0.0848], ["Ge", "4b", 0.4663, 0.1881, 0.3965], ["Te", "2a", 0.1532, 0, 0.83], ["Te", "2a", 0.1614, 0, 0.3009], ["Te", "4b", 0.0028, 0.3425, 0.0761], ["Te", "4b", 0.1091, 0.1946, 0.4981], ["Te", "4b", 0.1349, 0.4005, 0.6128]]}}, "notes_on_the_results": {"notes": ["Through its 4 Te, each Ge shares corners with 4 Ge (Ge–Te–Ge 91 to 104°). That count leaves out K.", "The relaxed crystal is itself among the listed phases, one built by analogy with a form of KSn₂Se₄.", "No moments survive from a start with parallel spins.", "The band gap is indirect, from a point near k = (0, 0.73, 0.01) to a point near k = (0.41, 0.08, 0.01). The least direct gap lies at a point near k = (0, 0.9, 0.01). Here k is in the reciprocal axes of the conventional cell."], "on_the_method": {"known_error": "On compounds with a large volume per atom in our tests, it missed measured formation enthalpies by 0.06 eV per atom and volumes by 1.7% on average. Its competing phases and elements may have used any of our builds. Put on one zero, their energies agreed within 0.13 meV per atom in nine of ten, but about one magnetic run in fifty ended in another state."}}, "run_times": {"relaxation_and_ground_state": ["The learned potential PET-MAD, first guess at the structure, which DFT may not use (14 atoms): 15 s on 4 vCPUs (AMD EPYC).", "r²SCAN+rVV10 single point (14 atoms, 24 k-points, spin-polarised): 8 s on 16 vCPUs (AMD EPYC).", "r²SCAN+rVV10 single point (14 atoms, 24 k-points): 18 s on 4 vCPUs (Intel Xeon).", "r²SCAN+rVV10 relaxation, 2 runs (14 atoms): 11 s (80 k-points, 2 steps) and 46 s (36 k-points, 9 steps) on 16 vCPUs.", "r²SCAN+rVV10 single point with band energies, 4 runs (14 atoms, 48 k-points): from 7 s (bands at 15 k-points) to 34 s (bands at 45 k-points) on 16 vCPUs, summing to 1.7 min.", "r²SCAN+rVV10+SOC single point with band energies, 2 runs (14 atoms, 24 k-points): 33 s (with a search for the band edges over many further k-points) and 35 s (bands at 13 k-points) on 16 vCPUs (Intel Xeon).", "Together these used 65 vCPU-minutes."]}}